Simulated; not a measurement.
{"formula": "Fe3Sb2O4Br4", "space_group": "Cmce", "property": "Mössbauer parameters", "of": {"nucleus": "121Sb"}, "method": {"name": "r²SCAN+rVV10", "program": "dft", "known_error": "In our tests its isomer shifts missed 16 measured ones by 0.5 mm/s on average, and its quadrupole couplings missed 83 measured ones of various elements, three of them Sb's, by 10% in the median."}, "notes": ["The parameters are for atoms at rest. Velocities are for the γ ray of 37.13 keV. They are calculated without the U, on the structure and in the magnetic order that r²SCAN+U+rVV10 gave. The coupling is eQVzz, for the ground level's tabulated quadrupole moment Q of −543 mb (Stone, IAEA, INDC(NDS)-0833, 2021).", "The hyperfine field rests on the calculated magnetic order, leaves out its orbital and dipolar parts, and isn't given as a value. At Sb in Pd₂MnSb it was 15% too large (Phys. Rev. C 13, OSTI 7362589).", "The isomer shift is against InSb, from the density at the nucleus by a straight line that is fitted to the measured shifts of 16 sites. In our tests that line put InSb itself at +0.47 mm/s, and not at zero. How well it ranks similar crystals hasn't been tested.", "Spin–orbit coupling is left out, which can move the gradients at and beside Sb. In our tests it moved some heavy elements' by next to nothing, and Bi's in Bi₂Se₃ by over half.", "The gradients are those of the magnetic state, whose order, uneven filling of the orbitals or slight distortion can give a site a gradient or an asymmetry that the structure's symmetry forbids.", "The remaining notes are on the crystal's structure and ground state.", "In our tests on oxides, the gap in r²SCAN with a U missed measured ones by 0.5 eV on average, and was about as often too wide as too narrow.", "r²SCAN+U+rVV10 can choose the wrong magnetic order, or give one to a crystal that really has none."], "caution": "The crystal's structure or ground state is in some doubt; see the notes after the results.", "values": {"sites": {"Sb": {"isomer_shift_mm_per_s": -4.28, "quadrupole_coupling_mm_per_s": 17.11, "Vzz_1e21_V_per_m2": -39.0, "asymmetry": 0.52, "Vzz_axis": "at 47° to its shortest bond (to O)", "contact_hyperfine_field_T": null}}}, "structure": {"cell": {"a": 6.302, "b": 12.322, "c": 14.526}, "sites": [["Fe", "4a", 0, 0, 0], ["Fe", "8e", 0.25, 0.012, 0.25], ["Sb", "8f", 0, 0.1144, 0.4458], ["O", "8d", 0.3052, 0, 0], ["O", "8f", 0, 0.0417, 0.3262], ["Br", "8f", 0, 0.1255, 0.8395], ["Br", "8f", 0, 0.1669, 0.122]], "relaxed_in": "r²SCAN+U+rVV10 (U = 2.5 eV on Fe)", "starting_structure": "a measured one from the Crystallography Open Database"}, "ground_state": {"method": "r²SCAN+U+rVV10", "program": "dft", "energy_above_hull_meV_per_atom": 0, "magnetic_order": "antiferromagnetic"}, "notes_on_the_results": {"notes": ["At Sb the calculation gives a contact hyperfine field of size 2.3 T.", "By Löwdin's projections, Sb's valence shell holds 1.74 s and 1.87 p electrons, of which the p orbital along the axis of Vzz holds 0.83 electrons, and the two across it 0.52 each on average. These counts move charge from anions to cations, so they compare only between sites with like neighbours, and to about 0.03 electron. In our tests such counts followed large changes of a gradient, but not always those of about 10%. In a few test crystals an s electron was worth about −19 mm/s of shift, and a p electron +1.", "The remaining notes are on the crystal's structure and ground state.", "The electrons with a U may settle in several states, and this is the lowest that a search found in this cell."]}, "run_times": {"this_property": ["r²SCAN+rVV10 single point, 3 runs (26 atoms, spin-polarised): from 57 s (16 k-points) to 2.8 min (80 k-points) on 16 vCPUs (AMD EPYC), summing to 6.6 min.", "r²SCAN+rVV10 single point with electric field gradients (26 atoms, 80 k-points, spin-polarised): 2.0 min on 16 vCPUs (AMD EPYC).", "Together these used 2.3 vCPU-hours."]}}